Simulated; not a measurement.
{"formula": "TlLaTiO4", "space_group": "P4/nmm", "property": "effective masses", "method": {"name": "r²SCAN+rVV10 without spin–orbit coupling or phonons, as the bare bands' conductivity masses, averaged over each edge's carriers at 300 K", "program": "The DFT code and BoltzTraP2 26.3.1", "known_error": "Without spin–orbit coupling, masses in compounds of Tl, Pb, Bi, Po or At can be far off, and in our tests on two lead chalcogenides were about four times the measured ones or more."}, "notes": ["A carrier's mass is the harmonic mean over directions.", "The distance to the next band is the least at one k-point, among the states within 0.1 eV of the edge.", "Spin–orbit coupling on its heavy atoms can change the masses markedly.", "Values are capped at 50 mₑ. A heavier mass is only rough, and the interpolation's noise can make it far too light.", "Coordinates of k are in the reciprocal axes of the conventional cell.", "The remaining notes are on the crystal's structure and ground state.", "The gap in r²SCAN+rVV10 is typically 20 to 30% too narrow, by our tests."], "caution": "Some of these results are doubtful; see the notes after them.", "structure": {"origin_choice": 2, "cell": {"a": 3.767, "c": 14.66}, "sites": [["Tl", "2c", 0.25, 0.25, 0.0891], ["La", "2c", 0.25, 0.25, 0.4021], ["Ti", "2c", 0.25, 0.25, 0.7438], ["O", "2c", 0.25, 0.25, 0.564], ["O", "2c", 0.25, 0.25, 0.8638], ["O", "4f", 0.75, 0.25, 0.2876]], "relaxed_in": "r²SCAN+rVV10", "starting_structure": "a calculated one, made by putting other elements into a structure from the Materials Project or the Crystallography Open Database and relaxing it with the learned potential PET-OMat"}, "values": {"electron_mass_mₑ": 0.92, "electron_masses_by_direction_mₑ": {"in the ab plane": 0.61, "along c": "over 50"}, "electron_density_of_states_mass_mₑ": 2.3, "effective_density_of_conduction_states_at_300_K_per_cm3": 8.8e+19, "conduction_bottom_at": "Γ", "distance_to_the_next_conduction_band_eV": 0.0, "hole_mass_mₑ": 1.1, "hole_masses_by_direction_mₑ": {"in the ab plane": 0.77, "along c": 6.0}, "hole_density_of_states_mass_mₑ": 3.3, "effective_density_of_valence_states_at_300_K_per_cm3": 1.5e+20, "valence_top_at": "near k = (0.43, 0, 0)", "distance_to_the_next_valence_band_eV": 0.02}, "ground_state": {"method": "r²SCAN+rVV10", "program": "dft", "energy_above_hull_meV_per_atom": 28, "magnetic_order": "none"}, "notes_on_the_results": {"notes": ["Electrons, whose edge lies at Γ: 0.61 mₑ in the ab plane and over 710 along c, with a harmonic mean of 0.92. Their density-of-states mass, with all bands and valleys, is 2.30 mₑ. Two bands meet at the edge, to within 5 meV.", "HSE06 puts the conduction bottom near k = (0.4, 0, 0.5), so the electrons' masses may differ from these."]}, "run_times": {"this_property": ["r²SCAN+rVV10 single point with band energies, 2 runs (14 atoms, 50 k-points): 9 s (bands at 2 k-points) and 14 s (bands at 40 k-points) on 4 vCPUs (Intel Xeon).", "r²SCAN+rVV10 single point with band energies, 5 runs (14 atoms, 50 k-points): from 11 s (bands at 193 k-points) to 28 s (bands at 320 k-points) on 16 vCPUs, summing to 98 s.", "BoltzTraP2, band interpolation and Boltzmann transport (14 atoms, 6 bands, 608 irreducible k-points): 14 s on 4 vCPUs (AMD EPYC).", "Together these used 29 vCPU-minutes."]}}